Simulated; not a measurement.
{"step": "TaF2* → TaF* + F*", "face": "Al₃Ta(110)", "about": "Part of a network of reactions for the thermal atomic layer deposition of Al3Ta on itself. The slab was cut from the crystal at rev-vdW-DF2's lattice (a = 3.846, c = 8.550 Å), and is 8.1 Å thick, with its lowest 57% of atoms held and Al outermost. In rev-vdW-DF2 it had the lowest surface energy of 23 endings of 9 low-index faces that aren't polar, each in its smallest cell, at chemical potentials midway between those of the film's equilibria with its two neighbouring solids. In rev-vdW-DF2's tests of this slab with Cl, CO and an adatom, a finer k-mesh than the energies' moved an energy of adsorption by up to 0.01 eV (0.7%), a wider cell (where the site was the same) by 0.01 eV (0.6%), and more held layers by 0.04 eV (2.3%), where the percentages are of those energies' mean size.", "method": "Plane-wave PAW DFT in our DFT code. rev-vdW-DF2 made the structures and vibrations, from starts that learned potentials proposed, and r²SCAN+rVV10, optB88-vdW and RPBE are single points on those structures. optB88-vdW is close kin to rev-vdW-DF2, so their agreement shows little, and RPBE has no dispersion, so it binds large fragments too weakly. A star marks what is adsorbed. Each fragment is alone in its cell on a clean face, where a film that grows is crowded and rough. Energies are electronic, with no zero-point energy unless they say so. The slab is Al66Ta18, with its lowest 48 atoms held, in a cell of 1.40 nm² by 25 Å, with a dipole correction. Its k-mesh is 2×2 shifted for structures and 3×3 for energies, which are extrapolated from a Gaussian smearing of 0.2 eV. Each energy had a search for lower electronic states. rev-vdW-DF2's also tested for a magnet, and the other methods have spin only where it found one. Wavenumbers are with the slab held still, so by the reduced mass the stretch of a bond to one of its atoms is too low, by up to about half where that atom is much the lighter. Reactants and products are each at their lowest found, and apart, from runs that aren't among those timed here. Atoms count as bonded within 1.22 times the sum of their covalent radii plus 0.1 Å, and hollows of different stacking aren't told apart.", "search": "The learned potential PET-MAD began 18 scans and 40 guesses with the bonds half made, and refined the lowest, which it also tried at 24 other places. Another learned potential climbed from 32 copies of the lowest tops. DFT tried 4 of the lowest paths, and a lower one may exist. Moves between sites and conformers are taken to be faster than the step. One calculator jumped between all these structures, which is the likely cause of any warning on its trajectory's energy.", "known_errors": ["Against 15 barriers of small molecules on Ru, Rh, Ir and NiAl, derived from measurements (three are those of functionals that match molecular beams, one of them RPBE), the mean absolute error was 0.41 eV (46% of the mean size) in rev-vdW-DF2, 0.50 (55%) in r²SCAN+rVV10, 0.35 (39%) in optB88-vdW and 0.16 (18%) in RPBE. On average rev-vdW-DF2 put the 7 from the gas 0.56 eV (77%) too low, the 5 splittings on the surface 0.29 eV (31%) too low and the 3 recombinations 0.28 eV (22%) too high. In rev-vdW-DF2, 29 differences between them of over 0.2 eV (0.87 on average) were 58% off, and 86% had the right sign. So rev-vdW-DF2 missed our pass mark (0.2 eV and 25%, with differences under 50% off and 85% right in sign). RPBE met it. Trends between faces are barely tested. No measured case had a halogen, a precursor or a large ligand, or was on Mo or a silicide.", "In all 26 whole reactions that were checked against tabulated enthalpies (of metal halides, carbonyls and RuO₄), all four methods put the way from the gaseous precursor to the film too far uphill, by a mean 1.6 to 1.9 eV a molecule (47% to 57% of the mean size). Their spread doesn't show this error, and how it's shared among the steps is unknown.", "A random 162 steps were searched again on PET-MAD alone, about three times as hard and from another seed. In rev-vdW-DF2 its top was over 0.1 eV lower (about 14% of a typical barrier) in 24, and that much higher in 11. Only 10 of the lower ones were converged saddles that lead to the products, and those were at most 0.5 eV lower.", "As a test of the program alone, VASP made r²SCAN+rVV10 single points on the same structures for 1099 steps of smaller fragments without spin. Its barriers differed from our DFT code's by a mean 0.004 eV (0.6% of their mean size), and by at most 0.03."], "outcome": "The top is a saddle that was converged on DFT's forces, with a negative curvature along its mode. DFT relaxations from its two sides gave the structures before and after it. Those could stop at 0.05 eV/Å, so either may be a shelf and no true minimum. It's the highest point of a path of several stages, not all of which DFT followed. This stage only stretches the bond past its limit, and the step then ends over a later saddle, 0.03 eV lower in rev-vdW-DF2.", "top_above_the_reactants_eV": {"rev-vdW-DF2": 0.65, "r²SCAN+rVV10": 0.79, "optB88-vdW": 0.61, "RPBE": 0.77, "range": "0.18 eV, 26% of their mean size (0.18 eV without RPBE)"}, "reaction_energy_eV": {"rev-vdW-DF2": 0.22, "r²SCAN+rVV10": 0.25, "optB88-vdW": 0.19, "RPBE": 0.18, "range": "0.07 eV, 33% of their mean size (0.06 eV without RPBE)", "signs": "agree"}, "rates": {"about": "By transition-state theory, at kT/h over the highest in free energy of the top and the two sides, with no tunnelling, diffusion or count of equivalent paths. Where two fragments meet, a constant is per site, and is to be multiplied by both coverages. The adsorbate's atoms vibrate harmonically on a rigid slab, with imaginary modes and those under 50 cm⁻¹ raised to that, which understates the entropy of what is loosely bound.", "°C": [200, 300, 400], "forward": {"rev-vdW-DF2_zero_point_change_to_the_top_eV": -0.02, "rev-vdW-DF2_prefactor_over_the_top_at_300_°C_per_s": "2.4e+12", "log10_rate_constant_per_s": {"rev-vdW-DF2": [5.6, 6.8, 7.7], "r²SCAN+rVV10": [4.1, 5.6, 6.6], "optB88-vdW": [6.1, 7.2, 8.0], "RPBE": [4.4, 5.8, 6.8], "range": [2.0, 1.6, 1.4], "range_without_RPBE": [2.0, 1.6, 1.4]}}, "backward": {"rev-vdW-DF2_zero_point_change_to_the_top_eV": -0.01, "rev-vdW-DF2_prefactor_over_the_top_at_300_°C_per_s": "4.4e+12", "log10_rate_constant_per_s": {"rev-vdW-DF2": [8.2, 9.0, 9.5], "r²SCAN+rVV10": [6.9, 7.9, 8.7], "optB88-vdW": [8.3, 9.1, 9.6], "RPBE": [6.5, 7.6, 8.3], "range": [1.8, 1.5, 1.3], "range_without_RPBE": [1.4, 1.2, 0.9]}}}, "in_rev-vdW-DF2": {"apart": {"TaF2*": "Ta to 5 Al and 1 Ta", "TaF*": "Ta to 5 Al", "F*": "F to 2 Al"}, "along_the_path": {"before": {"eV_against_the_top_on_the_structures_mesh": -0.33, "parting_Ta1–F2_Å": 2.17, "bonded": "Ta to 5 Al and 1 Ta; F to 1 Al (×2)"}, "top": {"eV_against_the_top_on_the_structures_mesh": 0.0, "parting_Ta1–F2_Å": 2.77, "bonded": "Ta to 5 Al and 1 Ta; F to 2 Al"}, "after": {"eV_against_the_top_on_the_structures_mesh": -0.03, "parting_Ta1–F2_Å": 2.92, "bonded": "Ta to 5 Al and 1 Ta; F to 2 Al"}}, "at_the_top": {"bonds_to_the_slab_Å": {"Ta1–Ta(s)": [2.61], "Ta1–Al(s)": [2.65, 2.78, 2.9, 3.17, 3.2], "F2–Al(s)": [1.79, 2.37]}, "own_bonds_Å": {"Ta1–F3": 1.91}, "bader_charge_e": -1.31, "bader_charges_e": {"Ta1": 0.31, "F2": -0.93, "F3": -0.68}, "work_function_eV": {"clean": 4.01, "with_it": 4.37}, "d_band_centre_of_the_bonded_atoms_when_clean_eV": 0.47, "largest_move_of_a_slab_atom_Å": 0.4, "wavenumbers_cm-1": "61i 49 92 98 126 156 168 428 593", "structure_Å": "Ta1 0.00 0.00 1.24; F2 0.89 -2.60 1.58; F3 1.41 0.04 2.52; Ta(s) 0.52 -0.19 -1.31; Al(s) -2.22 -0.07 -1.02; Al(s) 1.87 -2.34 0.11; Al(s) -1.02 2.24 0.27; Al(s) -0.97 -2.35 0.13; Al(s) 1.74 1.97 0.02"}}, "run_times": ["a search for a fragment's poses with the learned potential PET-MAD (87 atoms): 699 s on 16 vCPUs (Intel Xeon).", "a search for a step's saddles with the learned potential PET-MAD (87 atoms): 896 s on 16 vCPUs (Intel Xeon).", "rev-vdW-DF2 search for a saddle and its ends in our DFT code, with the learned potential PET-MAD choosing the steps, 4 runs (87 atoms): 1,049 to 1,801 s each on 16 vCPUs (AMD EPYC, Intel Xeon).", "rev-vdW-DF2 relaxation of a slab in our DFT code (84 atoms): 35 s on 16 vCPUs (AMD EPYC).", "rev-vdW-DF2 single point on a slab in our DFT code, with a search for lower electronic states, 3 runs (84 to 87 atoms): 18 to 390 s each on 16 vCPUs (AMD EPYC, Intel Xeon).", "r²SCAN+rVV10 single point on a slab in our DFT code, with a search for lower electronic states, 2 runs (84 to 87 atoms): 126 to 135 s each on 16 vCPUs (AMD EPYC).", "optB88-vdW single point on a slab in our DFT code, with a search for lower electronic states, 2 runs (84 to 87 atoms): 29 to 100 s each on 16 vCPUs (AMD EPYC, Intel Xeon).", "RPBE single point on a slab in our DFT code, with a search for lower electronic states, 2 runs (84 to 87 atoms): 28 to 89 s each on 16 vCPUs (AMD EPYC, Intel Xeon).", "searches for saddles and their ends with a learned potential, and not DFT (87 atoms): 6 s on one shared H100.", "rev-vdW-DF2 force constants of an adsorbate by finite differences in our DFT code (87 atoms): 208 s on 16 vCPUs (AMD EPYC)."]}